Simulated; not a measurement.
{"fragment": "H2", "formula": "H2", "face": "ZrSi₂(021)", "about": "Part of a network of reactions for the thermal atomic layer deposition of ZrSi2 on itself. The slab was cut from the crystal at rev-vdW-DF2's lattice (a = 3.698, b = 14.789, c = 3.674 Å), and is 8.9 Å thick, with its lowest 56% of atoms held and Si outermost. In rev-vdW-DF2 it had the lowest surface energy, by only 2.8%, of 36 endings of 9 low-index faces that aren't polar, each in its smallest cell, at chemical potentials midway between those of the film's equilibria with its two neighbouring solids. In rev-vdW-DF2's tests of this slab with Cl, CO and an adatom, a finer k-mesh than the energies' moved an energy of adsorption by up to 0.02 eV (1.3%), a wider cell (where the site was the same) by 0.03 eV (2.3%), and more held layers by 0.10 eV (7.1%), where the percentages are of those energies' mean size. By rev-vdW-DF2's static energies this ending would take up more Si even at the film's Si-poor limit, so a lone fragment here binds to a face that would probably be partly covered.", "method": "Plane-wave PAW DFT. rev-vdW-DF2 made the structures and vibrations, from starts that learned potentials proposed, and r²SCAN+rVV10, optB88-vdW and RPBE are single points on those structures. optB88-vdW is close kin to rev-vdW-DF2, so their agreement shows little, and RPBE has no dispersion, so it binds large fragments too weakly. A star marks what is adsorbed. Each fragment is alone in its cell on a clean face, where a film that grows is crowded and rough. Energies are electronic, with no zero-point energy unless they say so. The slab is Zr18Si36, with its lowest 30 atoms held, in a cell of 0.92 nm² by 25 Å, with a dipole correction. Its k-mesh is 2×2 shifted for structures and 3×3 for energies, which are extrapolated from a Gaussian smearing of 0.2 eV. Each energy had a search for lower electronic states. rev-vdW-DF2's also tested for a magnet, and the other methods have spin only where it found one. Free molecules and solids were relaxed in rev-vdW-DF2 too, in cells and meshes of their own, and each method has one cutoff for them and the slab. Atoms count as bonded within 1.22 times the sum of their covalent radii plus 0.1 Å, and hollows of different stacking aren't told apart. Wavenumbers are with the slab held still, so by the reduced mass the stretch of a bond to one of its atoms is too low, by up to about half where that atom is much the lighter.", "search": "The learned potential PET-MAD relaxed 40 starts, which were made by bringing the free molecule down onto the face, and as that could put its centre on the slab, 24 more that were docked. It then tried 16 changes to the lowest. Another learned potential relaxed 48 more starts. DFT relaxed 5 of the proposed structures.", "known_errors": ["Against 9 binding energies of H, O and small molecules on Ru, Rh and Ir, derived from measurements, the mean absolute error was 0.33 eV (29% of the mean size) in rev-vdW-DF2, 0.49 (43%) in r²SCAN+rVV10, 0.33 (29%) in optB88-vdW and 0.29 (25%) in RPBE. In rev-vdW-DF2, all of them were too strong. RPBE's error is mostly that of NH₃ and two alkanes, which it binds too weakly or not at all. In rev-vdW-DF2, 7 differences between them of over 0.2 eV (0.61 on average) were 25% off, and 100% had the right sign. So rev-vdW-DF2 missed our pass mark (0.2 eV and 25%, with differences under 50% off and 85% right in sign). Trends between faces are barely tested. No measured case had a halogen, a precursor or a large ligand, or was on Mo or a compound.", "A random 75 early fragments were searched again, about three times as hard and from another seed. In rev-vdW-DF2 that found a state over 0.1 eV lower (3% of a mean formation energy) in 6 of them, by at most 0.8 eV. The larger ones among them had had about 50 to 65 starts on PET-MAD, where later ones have 112."], "adsorption_energy_eV": {"reaction": "H2(g) → H2*", "rev-vdW-DF2": -0.14, "r²SCAN+rVV10": -0.17, "optB88-vdW": -0.11, "RPBE": 0.06, "range": "0.23 eV, 192% of their mean size (0.06 eV without RPBE)", "signs": "differ, but only by RPBE's"}, "desorption": {"about": "Whole, by detailed balance with an ideal gas, assuming that every collision sticks with no barrier, on 15 sites a nm². It may react sooner. The adsorbate's atoms vibrate harmonically on a rigid slab, with imaginary modes and those under 50 cm⁻¹ raised to that, which understates the entropy of what is loosely bound.", "°C": [200, 300, 400], "rev-vdW-DF2_zero_point_change_on_adsorbing_eV": 0.13, "free_energy_of_adsorption_at_10_Pa_eV": {"r²SCAN+rVV10": [0.84, 1.03, 1.23]}, "log10_rate_constant_per_s": {"r²SCAN+rVV10": [13.7, 13.8, 13.9]}, "unbound_at_this_structure_or_too_weakly_bound_for_a_rate_in": ["rev-vdW-DF2", "optB88-vdW", "RPBE"]}, "in_rev-vdW-DF2": {"bonded": "H to 1 Zr (×2)", "bonds_to_the_slab_Å": {"H1–Zr(s)": [2.17], "H2–Zr(s)": [2.17]}, "own_bonds_Å": {"H1–H2": 0.8}, "bader_charge_e": -0.09, "bader_charges_e": {"H1": -0.03, "H2": -0.06}, "work_function_eV": {"clean": 4.95, "with_it": 4.75}, "d_band_centre_of_the_bonded_atoms_when_clean_eV": 1.31, "largest_move_of_a_slab_atom_Å": 0.12, "wavenumbers_cm-1": "232 384 503 644 1196 3395", "poses_and_their_eV_above_it_on_the_structures_mesh": [["H to 1 Zr (×2)", 0.0], ["H to 1 Zr (×2)", 0.04], ["no bond to the slab", 0.1]], "structure_Å": "H1 0.00 0.00 1.06; H2 -0.66 0.44 1.18; Zr(s) -0.59 0.40 -0.98"}, "run_times": ["a search for a fragment's poses with the learned potential PET-MAD (56 atoms): 111 s on 16 vCPUs (AMD EPYC).", "relaxations with a learned potential, and not DFT (56 atoms): 5 s on one shared H100.", "rev-vdW-DF2 relaxation of a slab, 6 runs (54 to 56 atoms): 18 to 200 s each on 16 vCPUs (AMD EPYC, Intel Xeon).", "rev-vdW-DF2 single point on a slab, with a search for lower electronic states, 3 runs (54 to 56 atoms): 11 to 388 s each on 16 vCPUs (AMD EPYC, Intel Xeon).", "r²SCAN+rVV10 single point on a slab, with a search for lower electronic states, 2 runs (54 to 56 atoms): 75 to 105 s each on 16 vCPUs (AMD EPYC, Intel Xeon).", "optB88-vdW single point on a slab, with a search for lower electronic states, 2 runs (54 to 56 atoms): 30 to 50 s each on 16 vCPUs (Intel Xeon).", "RPBE single point on a slab, with a search for lower electronic states, 2 runs (54 to 56 atoms): 16 to 20 s each on 16 vCPUs (AMD EPYC, Intel Xeon).", "rev-vdW-DF2 force constants of an adsorbate by finite differences in the DFT code (56 atoms): 104 s on 16 vCPUs (AMD EPYC)."]}